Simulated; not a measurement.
{"formula": "Sr2MgPt4Sn3", "space_group": "P-4m2", "property": "surface energy and work function", "of": {"face": "(1 0 0)", "terminations": ["SrMgPt2Sn, with SrPt2Sn2 at 2.30 Å beneath it as cut", "SrPt2Sn2, with SrMgPt2Sn at 2.30 Å beneath it as cut"]}, "method": {"name": "r²SCAN on a slab", "program": "dft", "known_error": "In our r²SCAN tests, work functions were 0.2 eV too low on average and up to 0.7 (37 faces of 16 crystals), and five elements' mean surface energies within 21% of measurement; compounds' are untested."}, "notes": ["The surface stress is rough: in our test on one face of a metal, it went from 0.8 to 1.9 N/m with the mesh and the thickness.", "The cut breaks 12.1 Sr–Pt (3.50 to 3.52 Å), 10.1 Sr–Sn (3.49 to 3.61 Å), 6.0 Pt–Sn (2.67 to 2.69 Å), 4.0 Mg–Sn (3.25 Å), 4.0 Pt–Pt (3.25 Å), 2.0 Mg–Pt (2.69 Å) and 2.0 Sr–Mg (3.61 Å) bonds per nm², for the two new faces together.", "The slab's two sides differ, so its energy and stress are their means, and any pair of numbers is in the order of the terminations.", "The slab is bare and stoichiometric. A learned potential (PET-OMat) chose its cut and starting positions, from which r²SCAN relaxed it, with its middle held. A reconstruction may have been missed, and no other thickness was tried.", "The values leave out spin–orbit coupling."], "values": {"mean_surface_energy_J_per_m2": 0.88, "work_function_eV": [3.52, 3.81], "mean_tensile_surface_stress_averaged_over_directions_N_per_m": 1.0, "outer_atoms_move_out_from_slab_middle_A": [{"Sr": -0.17, "Mg": -0.1, "Pt": -0.27, "Sn": 0.38}, {"Sr": -0.1, "Pt": {"least": -0.28, "greatest": -0.11}, "Sn": {"least": -0.01, "greatest": 0.28}}]}, "structure": {"cell": {"a": 4.592, "c": 10.83}, "sites": [["Sr", "2g", 0, 0.5, 0.2566], ["Mg", "1a", 0, 0, 0], ["Pt", "1c", 0.5, 0.5, 0.5], ["Pt", "1d", 0, 0, 0.5], ["Pt", "2g", 0, 0.5, 0.8699], ["Sn", "1b", 0.5, 0.5, 0], ["Sn", "2g", 0, 0.5, 0.6262]], "relaxed_in": "r²SCAN", "starting_structure": "a calculated one from the Alexandria database", "slab": {"atoms": 30, "thickness_A": 13.8, "surface_cell": {"a": 4.59, "b": 10.83, "gamma": 90.0}}}, "ground_state": {"method": "r²SCAN", "program": "dft", "energy_above_hull_meV_per_atom": 26, "magnetic_order": "none"}, "run_times": {"this_property": ["The learned potential PET-OMat, first guess at the structure, which DFT may not use (10 atoms): 11 s on 4 vCPUs (AMD EPYC).", "The learned potential PET-OMat, screening and relaxations of candidate slabs, 3 runs (at most 112 atoms): from 66 s (1 face) to 6.2 min (13 faces) on 16 vCPUs (Intel Xeon), summing to 9.2 min.", "r²SCAN relaxation in a fixed cell, 5 runs (cell with vacuum): from 15 s (10 atoms, 64 k-points, 4 steps) to 66 s (30 atoms, 32 k-points, 5 steps) on 16 vCPUs (AMD EPYC), summing to 3.5 min.", "r²SCAN single point, 8 runs: from 13 s (10 atoms, 864 k-points) to 66 s (30 atoms, 60 k-points, cell with vacuum) on 16 vCPUs, summing to 5.3 min.", "r²SCAN single point (10 atoms, 144 k-points, cell with vacuum): 2.6 min on 4 vCPUs (Intel Xeon).", "Together these used 5.0 vCPU-hours.", "These runs were for 5 cuts of its faces together."]}}